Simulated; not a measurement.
{"formula": "La4CoZn", "space_group": "F-43m", "property": "orbital make-up of the electronic states", "method": {"name": "r²SCAN, with Löwdin's projections of the states", "program": "our DFT code", "known_error": "In our tests on 61 crystals, our DFT code and VASP agreed within 0.05 eV on a centre and 1 point on a share nine times in ten, but another choice of orbitals often changes a share by 10 to 60% of itself, and typically moves a centre by 0.1 eV, or by 0.3 for an early metal's d and 0.7 for a metal's p."}, "notes": ["Our DFT code projects the states on free atoms' orbitals, made orthogonal by Löwdin's method, and our own script averages over energy, so counts and shares are approximate.", "A shell's centre is the mean energy of the middle 80% of its filled states, over all its element's atoms, and its marks are the means around their 10% and 90% points. Its count includes its share of the bonds, so a formally empty shell has one too.", "In our tests against measurement (in arXiv:1505.05245 and arXiv:2007.11150), r²SCAN put the d states of Zn and Cd 1.6 to 3.2 eV too high.", "Energies are from the Fermi level, and states are counted down to −12 eV, or −17 for La 5d and Zn 3d. A shell may have gaps between its marks, so its centre is a mean and needn't be a level. Weight in a distant band can pull a mark far out, and the centre too.", "Densities of states are of both spins, and are converged to about 5%, except beside narrow peaks and in dips. Those at the Fermi level are averaged over about 0.1 eV, so beside a steep edge they take in its tail.", "The rest of the states lies in shells that aren't named, such as most elements' outer s, or in no orbital, as between the atoms. Most metals' empty p shells aren't projected on, so their neighbours' counts and shares take in part of that weight.", "The d shell of La is wide enough to take in part of the neighbours' states, so its weight in the filled states and at the Fermi level can be too high.", "The f shell of La is empty in the free atom, so its count is mixed in from other states, and its weight in the filled states and at the Fermi level depends much on the projection.", "The remaining notes are on the crystal's structure and ground state.", "r²SCAN puts the magnetic metals Cr, Fe and Co too low in energy beside many of their compounds, so one that has been made can seem unstable, most of all where that element is among its competing phases."], "structure": {"cell": {"a": 13.843}, "sites": [["La", "16e", 0.0977, 0.0977, 0.0977], ["La", "24f", 0.3093, 0, 0], ["La", "24g", 0.5575, 0.25, 0.25], ["Co", "16e", 0.8893, 0.8893, 0.8893], ["Zn", "16e", 0.3234, 0.3234, 0.3234]], "relaxed_in": "r²SCAN", "starting_structure": "a guess, made by putting other elements into another crystal's structure, and relaxing or resizing it with learned potentials"}, "values": {"filled_shells": {"La 5d": {"electrons_per_atom": 2.4, "centre_eV": -1.37, "lower_mark_eV": -3.1, "upper_mark_eV": -0.3}, "La 4f": {"electrons_per_atom": 0.2, "centre_eV": -1.09, "lower_mark_eV": -2.3, "upper_mark_eV": -0.2}, "Co 3d": {"electrons_per_atom": 7.9, "centre_eV": -1.57, "lower_mark_eV": -2.0, "upper_mark_eV": -0.9}, "Zn 3d": {"electrons_per_atom": 10.0, "centre_eV": -6.95, "lower_mark_eV": -7.2, "upper_mark_eV": -6.8}}, "states_at_the_fermi_level_per_eV_per_atom": 0.84, "mean_states_per_eV_per_atom_in_ranges_from_the_fermi_level": {"−1.5 to 0 eV": 1.23, "−0.3 to 0 eV": 0.95, "0 to 0.3 eV": 0.93, "0 to 1.5 eV": 1.33}, "shares_at_the_fermi_level_percent": {"La 5d": 67, "Co 3d": 11, "La 4f": 7, "the rest": 14}, "states_at_the_fermi_level_per_eV_per_atom_of_its_element": {"La 5d": 0.85, "La 4f": 0.086, "Co 3d": 0.57, "Zn 3d": 0.008}}, "ground_state": {"method": "r²SCAN", "program": "our DFT code", "energy_above_hull_meV_per_atom": 41, "magnetic_order": "none"}, "notes_on_the_results": {"notes": ["Within 1.5 eV of the Fermi level the density of states, per eV and atom and averaged over about 0.1 eV, is highest (2.28) at −1.40 eV. It stays above half of that from −2.18 to −1.23 eV, which reaches beyond those 1.5 eV. Within 1.5 eV of the Fermi level it is lowest (0.76) at −0.35 eV."]}, "run_times": {"this_property": ["Our DFT code, r²SCAN single point with density of states (24 atoms, 5×5×5 k-mesh, 9×9×9 k-mesh for the density of states): 82 s on 16 vCPUs (AMD EPYC)."]}}